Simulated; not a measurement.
{"formula": "Y6InAl2", "space_group": "Immm", "property": "electric field gradients and quadrupole couplings", "method": {"name": "r²SCAN", "program": "dft", "known_error": "In our tests on 74 crystals, 83 quadrupole couplings of various elements lay typically 10% from the measured ones, and within 25% four times in five, though small ones can be far off."}, "notes": ["The gradients are for atoms at rest. Vzz is the tensor's principal value of largest size. A coupling is the size of eQVzz/h, for the isotope's tabulated quadrupole moment Q (Stone, IAEA, INDC(NDS)-0833, 2021). A site's number counts its element's sites in the structure's order.", "Spin–orbit coupling is left out, which can move the gradients at and beside In. In our tests it moved some heavy elements' by next to nothing, and Bi's in Bi₂Se₃ by over half."], "caution": "Some of these results are doubtful; see the notes after them.", "structure": {"cell": {"a": 9.725, "b": 9.85, "c": 10.724}, "sites": [["Y", "8l", 0, 0.295, 0.3205], ["Y", "8m", 0.2003, 0, 0.2422], ["Y", "8n", 0.1825, 0.2747, 0], ["In", "2a", 0, 0, 0], ["In", "2c", 0.5, 0.5, 0], ["Al", "4e", 0.3567, 0, 0], ["Al", "4j", 0.5, 0, 0.3796]], "relaxed_in": "r²SCAN", "starting_structure": "a calculated one from the Alexandria database"}, "values": {"sites": {"Y1": {"Vzz_1e21_V_per_m2": -2.63, "asymmetry": 1.0}, "Y2": {"Vzz_1e21_V_per_m2": 5.59, "asymmetry": 0.76}, "Y3": {"Vzz_1e21_V_per_m2": -7.09, "asymmetry": 0.73}, "In1": {"Vzz_1e21_V_per_m2": -1.84, "asymmetry": 0.18, "isotope": "115In", "quadrupole_coupling_size_MHz": 34.4, "highest_NQR_line_MHz": 5.71}, "In2": {"Vzz_1e21_V_per_m2": -7.18, "asymmetry": 0.19, "isotope": "115In", "quadrupole_coupling_size_MHz": 134, "highest_NQR_line_MHz": 22.3}, "Al1": {"Vzz_1e21_V_per_m2": 2.55, "asymmetry": 0.32, "Vzz_axis": "along a (towards a neighbouring Al)", "isotope": "27Al", "quadrupole_coupling_size_MHz": 9.05, "highest_NQR_line_MHz": 2.66}, "Al2": {"Vzz_1e21_V_per_m2": -0.58, "asymmetry": 0.44, "Vzz_axis": "along b", "isotope": "27Al", "quadrupole_coupling_size_MHz": 2.05, "highest_NQR_line_MHz": 0.594}}}, "ground_state": {"method": "r²SCAN", "program": "dft", "energy_above_hull_meV_per_atom": 11, "magnetic_order": "none"}, "notes_on_the_results": {"notes": ["By Löwdin's projections, Al1's p orbital along the axis of Vzz holds 0.72 electrons, and the two across it 0.97 each on average; Al2's p orbital along the axis of Vzz holds 0.97 electrons, and the two across it 0.89 each on average. These counts move charge from anions to cations, so they compare only between sites with like neighbours, and to about 0.03 electron. In our tests such counts followed large changes of a gradient, but not always those of about 10%.", "At Y1, Y2, Y3, In1 and In2, a coarser mesh of k-points may change the gradient by up to a quarter, or by 0.04 × 10²¹ V/m² where it is small.", "Where the asymmetry is near 1, Vzz's sign and axis say little."]}, "run_times": {"this_property": ["r²SCAN single point with electric field gradients, 2 runs (18 atoms): 11 s (192 k-points) and 21 s (384 k-points) on 16 vCPUs (AMD EPYC).", "r²SCAN single point (18 atoms, 192 k-points): 21 s on 16 vCPUs (AMD EPYC).", "Together these used 14 vCPU-minutes."]}}